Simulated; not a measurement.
{"formula": "Sr2UO2N2", "space_group": "I4/mmm", "property": "effective masses", "method": {"name": "r²SCAN without spin–orbit coupling or phonons, as the bare bands' conductivity masses, averaged over each edge's carriers at 300 K", "program": "The DFT code and BoltzTraP2 26.3.1"}, "notes": ["A carrier's mass is the harmonic mean over directions.", "The distance to the next band is the least at one k-point, among the states within 0.1 eV of the edge.", "A density-of-states mass gives the effective density of states at 300 K, and can lie under the conductivity mass where a band isn't parabolic.", "Values are capped at 50 mₑ. A heavier mass is only rough, and the interpolation's noise can make it far too light.", "In reality an actinide's 5f bands are much changed by spin–orbit coupling and by correlation, which are left out, so the figures for any edge that is made of them are only a rough guide.", "Coordinates of k are in the reciprocal axes of the conventional cell.", "The remaining notes are on the crystal's structure and ground state.", "In our tests against measurement, r²SCAN bound U₂N₃ too strongly, by 0.12 to 0.15 eV per atom, though it had UN's formation energy right.", "The gap in r²SCAN is typically 20 to 30% too narrow, by our tests.", "With spin–orbit coupling a gap in r²SCAN is usually too narrow, so it needn't be nearer the real one than the gap without."], "caution": "Some of these results are doubtful; see the notes after them.", "structure": {"cell": {"a": 4.227, "c": 12.993}, "sites": [["Sr", "4e", 0, 0, 0.3535], ["U", "2a", 0, 0, 0], ["O", "4e", 0, 0, 0.168], ["N", "4c", 0, 0.5, 0]], "relaxed_in": "r²SCAN", "starting_structure": "a calculated one from the Alexandria database"}, "values": {"electron_mass_mₑ": "over 50", "electron_masses_by_direction_mₑ": {"in the ab plane": 47, "along c": "over 50"}, "electron_density_of_states_mass_mₑ": 29, "effective_density_of_conduction_states_at_300_K_per_cm3": 3.8e+21, "conduction_bottom_at": "zone-boundary point k = (0.5, 0.5, 0)", "distance_to_the_next_conduction_band_eV": 0.31, "hole_mass_mₑ": 0.49, "hole_masses_by_direction_mₑ": {"in the ab plane": 0.33, "along c": "over 50"}, "hole_density_of_states_mass_mₑ": 1.6, "effective_density_of_valence_states_at_300_K_per_cm3": 5.3e+19, "valence_top_at": "zone-boundary point k = (0.5, 0.5, 0)", "distance_to_the_next_valence_band_eV": 1.15}, "ground_state": {"method": "r²SCAN", "program": "dft", "energy_above_hull_meV_per_atom": 30, "magnetic_order": "none"}, "notes_on_the_results": {"notes": ["Electrons, whose edge lies at the zone-boundary point k = (0.5, 0.5, 0): 46.8 mₑ in the ab plane and 1300 along c, with a harmonic mean of 69. Their density-of-states mass, with all bands and valleys, is 28.6 mₑ. At the edge's own wavevector, the next band lies 0.31 eV higher. Among the states within 0.1 eV of the edge, that vertical distance is no smaller.", "Holes, whose edge lies at the zone-boundary point k = (0.5, 0.5, 0): 0.33 mₑ in the ab plane and over 13000 along c, with a harmonic mean of 0.49. Their density-of-states mass, with all bands and valleys, is 1.64 mₑ. At the edge's own wavevector, the next band lies 1.23 eV lower. Among the states within 0.1 eV of the edge, that vertical distance falls to about 1.15 eV."], "on_the_method": {"known_error": "We have no test on bands as narrow as its electrons', whose masses depend strongly on the functional, and whose real carriers often hop as small polarons."}}, "run_times": {"this_property": ["r²SCAN single point with band energies, 5 runs (7 atoms, 72 k-points): from 6 s (bands at 1 k-point) to 17 s (bands at 131 k-points) on 4 vCPUs (Intel Xeon), summing to 59 s.", "r²SCAN single point with band energies, 2 runs (7 atoms, 72 k-points, bands at 320 k-points): 8 to 9 s each on 16 vCPUs (Intel Xeon).", "BoltzTraP2, band interpolation and Boltzmann transport (7 atoms, 6 bands, 502 irreducible k-points): 23 s on 4 vCPUs (Intel Xeon).", "Together these used 10 vCPU-minutes."]}}